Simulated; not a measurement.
{"formula": "Mg4ZnIn5", "space_group": "P-1", "property": "relaxed structure and formation energy", "method": {"name": "r²SCAN", "program": "dft", "known_error": "On alloys and other crystals with few anions or none in our tests, it missed measured formation enthalpies by 0.05 eV per atom and volumes by 1.5% on average. Its competing phases and elements may have used any of our builds. Put on one zero, their energies agreed within 0.13 meV per atom in nine of ten, but about one magnetic run in fifty ended in another state."}, "notes": ["A learned potential took the relaxation's first steps, and DFT finished it. No distortion of lower symmetry was looked for, except any that an order of spins or orbitals brings, so the crystal may be unstable against one.", "The hull is built from a list of measured and predicted phases of these elements, in the same method. Most of those were relaxed by a learned potential and then loosely by DFT, which in a few left the potential's cell as it was.", "The states at the Fermi level are averaged over about 0.1 eV.", "A label such as Mg1 counts that element's sites, in the structure's order.", "The formation energy is relative to hcp Mg, hcp Zn and tetragonal In.", "Our list of phases has no other structure of this formula, so none was compared."], "structure": {"cell": {"a": 5.492, "b": 6.234, "c": 7.094, "alpha": 76.66, "beta": 75.18, "gamma": 74.18}, "sites": [["Mg", "2i", 0.2011, 0.2996, 0.6062], ["Mg", "2i", 0.3964, 0.1075, 0.1909], ["Zn", "1a", 0, 0, 0], ["In", "1c", 0, 0.5, 0], ["In", "2i", 0.2029, 0.8121, 0.608], ["In", "2i", 0.3836, 0.615, 0.2056]], "relaxed_in": "r²SCAN", "before_relaxation": {"source": "a calculated one from the Alexandria database", "space_group": "P-1", "cell": {"a": 5.556, "b": 6.35, "c": 7.144, "alpha": 76.39, "beta": 74.12, "gamma": 74.49}, "sites": [["Mg", "2i", 0.2005, 0.2994, 0.6058], ["Mg", "2i", 0.4007, 0.1059, 0.1906], ["Zn", "1a", 0, 0, 0], ["In", "1c", 0, 0.5, 0], ["In", "2i", 0.2012, 0.8134, 0.6088], ["In", "2i", 0.3854, 0.6136, 0.2053]]}}, "values": {"formation_energy_eV_per_atom": -0.077, "energy_above_hull_meV_per_atom": 50, "cohesive_energy_eV_per_atom": 2.11, "band_gap_eV": 0.0, "states_at_fermi_level_per_eV_per_atom": 0.34, "unenhanced_sommerfeld_coefficient_mJ_per_K2_per_mol_of_atoms": 0.79, "density_g_per_cm3": 5.5, "volume_Å3_per_atom": 22.25, "magnetic_order": "none", "dimensions_of_bonding": 3, "is_polar": false, "nearest_neighbours_Å": {"Mg–In": 3.03, "Zn–In": 3.09}, "neighbours": {"Mg1": "8 In at 3.03 to 3.28 Å, 1 Zn at 3.11 Å and 3 Mg (1 at 3.21, 1 at 3.22 and 1 at 3.25 Å) [cuboctahedron]", "Mg2": "7 In at 3.07 to 3.20 Å, 3 Mg (1 at 3.11, 1 at 3.21 and 1 at 3.25 Å) and 2 Zn at 3.12 and 3.19 Å [cuboctahedron]", "Zn": "6 In (4 at 3.09 and 2 at 3.12 Å) and 6 Mg (2 at 3.11, 2 at 3.12 and 2 at 3.19 Å) [cuboctahedron]", "In1": "4 Mg (2 at 3.10 and 2 at 3.14 Å), 2 Zn at 3.12 Å and 6 In (2 at 3.14, 2 at 3.16 and 2 at 3.28 Å) [cuboctahedron]", "In2": "7 Mg at 3.03 to 3.28 Å, 1 Zn at 3.09 Å and 4 In at 3.14 to 3.26 Å [cuboctahedron]", "In3": "6 Mg at 3.07 to 3.17 Å, 1 Zn at 3.09 Å and 5 In at 3.16 to 3.35 Å [cuboctahedron]"}, "lowest_mixture_of_other_formulas": [{"formula": "Mg3In4", "space_group": "Cmmm", "share_of_atoms": 0.75, "formation_energy_eV_per_atom": -0.123, "structure_is_by_analogy": true}, {"formula": "MgZn2", "space_group": "P6_3/mmc", "share_of_atoms": 0.15, "formation_energy_eV_per_atom": -0.165, "structure_is_from": "the Materials Project"}, {"formula": "Mg2In5", "space_group": "P4/mbm", "share_of_atoms": 0.1, "formation_energy_eV_per_atom": -0.096, "structure_is_by_analogy": true}], "energy_above_that_mixture_meV_per_atom": 50}, "notes_on_the_results": {"notes": ["No moments survive from a start with parallel spins."]}, "run_times": {"relaxation_and_ground_state": ["The learned potential PET-MAD, first guess at the structure, which DFT may not use (10 atoms): 10 s on 4 vCPUs (Intel Xeon).", "r²SCAN single point (10 atoms, 48 k-points, spin-polarised): 19 s on 4 vCPUs (AMD EPYC).", "r²SCAN single point, 3 runs (10 atoms): from 6 s (168 k-points, light settings) to 13 s (420 k-points) on 16 vCPUs (AMD EPYC), summing to 30 s.", "r²SCAN relaxation, 2 runs (10 atoms): 21 s (210 k-points, 7 steps) and 27 s (420 k-points, 4 steps) on 16 vCPUs (AMD EPYC).", "r²SCAN single point with band energies (10 atoms, 210 k-points, bands at 514 k-points): 23 s on 16 vCPUs (AMD EPYC).", "Together these used 29 vCPU-minutes."]}}